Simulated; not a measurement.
{"formula": "PbHo2S4", "space_group": "Pnma", "property": "effective masses", "method": {"name": "r²SCAN without spin–orbit coupling or phonons, as the bare bands' conductivity masses, averaged over each edge's carriers at 300 K", "program": "Our DFT code and BoltzTraP2 26.3.1", "known_error": "Without spin–orbit coupling, masses in compounds of Tl, Pb, Bi, Po or At can be far off, and in our tests on two lead chalcogenides were about four times the measured ones or more."}, "notes": ["A carrier's mass is the harmonic mean over directions.", "The distance to the next band is the least at one k-point, among the states within 0.1 eV of the edge.", "Spin–orbit coupling on its heavy atoms can change the masses markedly.", "Real 4f levels, which are left out, can lie within the gap, and then take the place of a band edge.", "Coordinates of k are in the reciprocal axes of the conventional cell.", "The remaining notes are on the crystal's structure and ground state.", "Ho is calculated as trivalent, with its 4f electrons held in the core, so their moment and levels are left out. Its PAW file is pslibrary's, regenerated with an added f projector that was set by agreement with VASP.", "The gap in r²SCAN is usually too narrow, but the 4f levels that are left out, above all Pr's and Tb's, can really lie inside a wide gap, and make the real one narrower still.", "With spin–orbit coupling a gap in r²SCAN is usually too narrow, so it needn't be nearer the real one than the gap without.", "The ground state's values with spin–orbit coupling are our DFT code's without it, plus the changes that VASP finds in r²SCAN, since our DFT code can't add it with our PAW files that hold 4f electrons in the core."], "caution": "The crystal's structure or ground state is in some doubt; see the notes after the results.", "structure": {"cell": {"a": 12.013, "b": 3.957, "c": 14.354}, "sites": [["Pb", "4c", 0.2238, 0.25, 0.1627], ["Ho", "4c", 0.0615, 0.25, 0.3911], ["Ho", "4c", 0.0833, 0.25, 0.8991], ["S", "4c", 0.0873, 0.25, 0.5772], ["S", "4c", 0.2937, 0.25, 0.8292], ["S", "4c", 0.3727, 0.25, 0.5268], ["S", "4c", 0.4842, 0.25, 0.2879]], "relaxed_in": "r²SCAN", "starting_structure": "a calculated one from the Materials Project"}, "values": {"electron_mass_mₑ": 1.6, "electron_masses_by_direction_mₑ": {"along b": 1.1, "along c": 1.6, "along a": 2.4}, "electron_density_of_states_mass_mₑ": 4.4, "effective_density_of_conduction_states_at_300_K_per_cm3": 2.3e+20, "conduction_bottom_at": "near k = (0.06, 0.42, 0.33)", "distance_to_the_next_conduction_band_eV": 0.0, "hole_mass_mₑ": 1.9, "hole_masses_by_direction_mₑ": {"along b": 1.5, "along c": 1.9, "along a": 2.9}, "hole_density_of_states_mass_mₑ": 3.1, "effective_density_of_valence_states_at_300_K_per_cm3": 1.4e+20, "valence_top_at": "Γ", "distance_to_the_next_valence_band_eV": 0.0}, "ground_state": {"method": "r²SCAN", "program": "our DFT code", "energy_above_hull_meV_per_atom": 0, "magnetic_order_without_4f_moments": "none"}, "notes_on_the_results": {"notes": ["The remaining notes are on the crystal's structure and ground state.", "The ground state's band edges weren't searched for again with spin–orbit coupling, so its gap with that may be too wide."]}, "run_times": {"this_property": ["Our DFT code, r²SCAN single point with band energies, 6 runs (28 atoms, 12 k-points): from 15 s (bands at 28 k-points) to 1.8 min (bands at 320 k-points) on 16 vCPUs (AMD EPYC), summing to 7.4 min.", "Our DFT code, r²SCAN single point with band energies (28 atoms, 12 k-points, bands at 1 k-point): 23 s on 4 vCPUs (AMD EPYC).", "BoltzTraP2, band interpolation and Boltzmann transport (28 atoms, 16 bands, 664 irreducible k-points): 18 s on 4 vCPUs (Intel Xeon).", "Together these used 2.0 vCPU-hours."]}}